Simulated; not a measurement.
{"formula": "CuInO(PO4)", "space_group": "Pnma", "property": "orbital make-up of the electronic states", "method": {"name": "r²SCAN, with Löwdin's projections of the states", "program": "our DFT code", "known_error": "In our tests on 61 crystals, our DFT code and VASP agreed within 0.05 eV on a centre and 1 point on a share nine times in ten, but another choice of orbitals often changes a share by 10 to 60% of itself, and typically moves a centre by 0.1 eV, or by 0.3 for an early metal's d and 0.7 for a metal's p."}, "notes": ["Our DFT code projects the states on free atoms' orbitals, made orthogonal by Löwdin's method, and our own script averages over energy, so counts and shares are approximate.", "A shell's centre is the mean energy of the middle 80% of its filled states, over all its element's atoms, and its marks are the means around their 10% and 90% points. Its count includes its share of the bonds, so a formally empty shell has one too.", "What a shell has below the lowest energy that is counted, as in the 2s bands of N, O and F, is left out, so its count can be short.", "Energies are from the valence-band top, and states are counted down to −12 eV, or −17 for In 5s. A shell may have gaps between its marks, so its centre is a mean and needn't be a level. Weight in a distant band can pull a mark far out, and the centre too.", "The shares of the highest filled and the lowest empty state are means over any states that are degenerate with them. Those within 0.3 eV can differ, since a flatter band nearby can outweigh that state.", "The rest of the states lies in shells that aren't named, such as most elements' outer s, or in no orbital, as between the atoms. Most metals' empty p shells aren't projected on, so their neighbours' counts and shares take in part of that weight.", "These states are calculated without spin–orbit coupling, which would split In 5p.", "The remaining notes are on the crystal's structure and ground state.", "r²SCAN can choose the wrong magnetic order, or give one to a crystal that really has none."], "caution": "The crystal's structure or ground state is in some doubt; see the notes after the results.", "values": {"filled_shells": {"Cu 3d": {"electrons_per_atom": 9.2, "centre_eV": -1.89, "lower_mark_eV": -4.4, "upper_mark_eV": -0.6}, "In 5s": {"electrons_per_atom": 0.5, "centre_eV": -6.37, "lower_mark_eV": -9.2, "upper_mark_eV": -2.3}, "In 5p": {"electrons_per_atom": 0.7, "centre_eV": -4.96, "lower_mark_eV": -8.2, "upper_mark_eV": -2.0}, "P 3p": {"electrons_per_atom": 1.0, "centre_eV": -5.93, "lower_mark_eV": -7.3, "upper_mark_eV": -3.1}, "O 2p": {"electrons_per_atom": 5.0, "centre_eV": -3.56, "lower_mark_eV": -7.1, "upper_mark_eV": -1.1}}, "shares_within_0.3_eV_of_the_valence_band_top_percent": {"O 2p": 54, "Cu 3d": 39, "In 5p": 1, "the rest": 5}, "shares_within_0.3_eV_of_the_conduction_band_bottom_percent": {"Cu 3d": 63, "O 2p": 29, "In 5p": 1, "P 3p": 1, "the rest": 6}, "shares_of_the_highest_filled_state_percent": {"O 2p": 57, "Cu 3d": 38, "In 5s": 1, "the rest": 4}, "shares_of_the_lowest_empty_state_percent": {"Cu 3d": 65, "O 2p": 26, "In 5p": 2, "P 3p": 1, "the rest": 7}}, "structure": {"cell": {"a": 7.84, "b": 6.645, "c": 7.277}, "sites": [["Cu", "4a", 0, 0, 0], ["In", "4c", 0.1774, 0.25, 0.2874], ["P", "4c", 0.3951, 0.25, 0.8583], ["O", "4c", 0.0681, 0.25, 0.5489], ["O", "4c", 0.2457, 0.25, 0.9925], ["O", "4c", 0.4319, 0.25, 0.3762], ["O", "8d", 0.1215, 0.563, 0.2308]], "relaxed_in": "r²SCAN", "starting_structure": "a measured one from the Crystallography Open Database"}, "ground_state": {"method": "r²SCAN", "program": "our DFT code", "energy_above_hull_meV_per_atom": 15, "magnetic_order": "antiferromagnetic"}, "notes_on_the_results": {"notes": ["The remaining notes are on the crystal's structure and ground state.", "Without a U, the gap in r²SCAN of a compound with moments on an open d shell can be several times too narrow."]}, "run_times": {"this_property": ["Our DFT code, r²SCAN single point with density of states (64 atoms, 36 k-points, 324-point k-mesh for the density of states, spin-polarised): 4.0 min on 16 vCPUs (AMD EPYC)."]}}